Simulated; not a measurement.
{"series": "Guests put into the same voids of amorphous Ti₃₈B₂₅N₃₇, in which only the guest changes", "guest": "Cu", "host": "amorphous Ti₃₈B₂₅N₃₇", "what": "One extra Cu atom, put in turn into each cell's roomiest void and the roomiest that lies 4.5 Å or more from that, and the lowest way that was found out of the place in which it comes to rest. That can be the site of a host atom, which it has pushed away. These are single hops, often uphill or with neighbours moving too, and not a path across the film.", "method": "Plane-wave PAW DFT in our DFT code, in neutral cells at the host's own lattice, with a Gaussian smearing of 0.1 eV and no vibrational terms. r²SCAN relaxed the atoms to about 0.025 eV/Å, and ran climbing-image elastic bands to 0.06, at the one k-point (¼, ¼, ¼) and without the program's default test that a top has only one unstable direction. Its energies are single points with a search for lower electronic states, on a shifted 2×2×2 mesh, with a smooth cutoff centred on 510 eV, and are extrapolated to no smearing. PBEsol and RPBE have the same structures, scaled to the host's volume in that functional, with no relaxation or search of their own, so a very low barrier can come out negative. They start from r²SCAN's state, or for a foreign guest from V to Ni afresh, with a moment on it.", "search": "The learned potential PET-MAD-S 1.6 let the guest fall, up to six times, to any lower state that it found within 2 Å or behind a barrier under 0.3 eV. It then pulled it in up to 16 directions until it rested in a well 2 Å or more away, and relaxed up to six of those paths. r²SCAN ran up to four of the lowest. From r²SCAN's start, another learned potential then made bands to up to 32 points around the guest, and r²SCAN ran up to three of the lowest. Where r²SCAN met a lower start, both searches proposed again from there, for up to six rounds in all. r²SCAN's lowest band from the last start that moves the guest 1.8 Å or more is given, with any that ends in a well preferred. In 1 of the voids a like guest's result pointed to a much lower path or site, so its path, or its whole structure with this guest in its place, was tried too, with more rounds from any lower start. ", "definitions": "The solution energy is the cell's with the guest, less the host's and that of an atom of the guest's element. Where the host relaxed to a lower state once the guest was taken out, that state is the reference (host_settled_by_eV). The barrier is the path's top over its start, and the top over the element is the sum of those two. Any settling of the glass along the path counts in its top and end. An element's reference is its crystal, relaxed in each functional: face-centred cubic Cu. A rate is (kT/h) exp(−barrier/kT), with that prefactor assumed, for a guest that is already at the start. It ignores the hop back, and so is no rate of diffusion. Neighbours lie within 0.45 Å of the sum of the two covalent radii. Charges and volumes are Bader's, and are null where the program warned of unstable basins at or beside the guest, and for Be, whose charges proved erratic. Moments are Hirshfeld's, and in a host that is otherwise no magnet a small one on the cell alone may be an artefact. atoms_near lists those within 3.6 Å of the guest, by their x, y and z from it in Å. band is at the one k-point, and gives each image's distance of the guest from its start in Å, and its energy in eV. Of the other bands, an unfinished one was usually stopped as too high, so its top is no saddle, and one to no well ends under 0.05 eV below its top. band's_warnings are the program's own codes. estimated_change_at_a_relaxed_volume_eV comes from the pressures and the bulk modulus, and isn't included in any value.", "lab_check": "This missed its check. It rests on three loose measurements of Cu's activation energy, with a mark of 25% on average. The last probably includes the energy of solution, and our mean top over the element is 58% under it. We found no value that we could use for amorphous Ta–N, Ta–Si–N, Ti–Si–N, W–N or a carbide. In 32 scored cases in metallic glasses the same barrier was on average 53% off, and too low in all. So these single hops' barriers and rates shouldn't be taken for those of long-range diffusion. No solution energy was checked.", "known_errors": "Sites differ, so in nitrides and carbides a case's mean solution energy has a standard error of about 0.24 eV (34% of its typical size), and its mean barrier one of 0.23 eV (18%). In other hosts those are 0.16 eV (26%) and 0.18 eV (16%). A missed path leaves a barrier too high, and a missed site leaves a solution energy too high and usually its barrier too low. A settling of the glass that no run exposed counts as binding, and leaves a solution energy too low. The later rounds of the search lowered the first round's top by over 0.1 eV in 161 of 791 voids. In 5% of hops the motion across the top is chiefly the host's, so the barrier of the guest's own step may differ. In 15 cases, a search twice as hard from another seed moved 90 solution energies by a mean of 0.24 eV (31% of their mean size): 22 down and 14 up by over 0.1 eV, and at worst by 2.0. It moved 88 barriers by a mean of 0.29 eV (22% of their mean size): 22 down and 24 up by over 0.1 eV, and at worst by 2.5. It moved those 15 cases' mean barriers by a mean of 0.16 eV (12% of their mean size). Going from the one k-point to the mesh moved 1309 barriers of voids and vacancies by a mean of 0.05 eV (5% of their mean size), and a 3×3×3 mesh then moved 16 voids' barriers by a mean of 0.02 eV (1% of their mean size). VASP's r²SCAN, on the same structures, differed from 23 barriers by a mean of 0.005 eV (0.5% of their mean size). The test of a top's order left 13 voids' barriers unchanged, 12 of them in metallic glasses. Three more, in trial cells of nitrides, gave no comparison, as the repeat found a lower start. No larger cell was tried.", "the_host": {"cells": "3 periodic cells with no surface, chosen from four or five for a low energy and no strong Bragg peak, though so small a cell can be partly ordered or demixed. Learned potentials quenched them from the melt (NEP89, under 1 GPa, at about 7 and 8 K/ps; PET-MAD-S 1.6 at about 300 K/ps), with springs to keep hot anions from pairing. The learned PET-MAD-S 1.6 annealed each briefly and kept whichever of 400 or more local disturbances, swaps of unlike atoms among them, lowered it, and r²SCAN relaxed it to about zero stress. Such a glass can still settle further, and a deposited film can be more porous, less pure or crystalline.", "atoms_in_a_cell": {"B": 30, "N": 45, "Ti": 45}, "in_r²SCAN_without_spin": {"density_g_cm3": 4.27, "one_cell's_rough_bulk_modulus_GPa": 180, "states_at_the_Fermi_level_per_eV_and_atom": 0.31, "mean_Bader_charges_e": {"B": 0.27, "N": -1.88, "Ti": 1.7}}}, "over_the_voids": {"solution_energy_eV": {"count": 6, "mean": {"r²SCAN": 0.82, "PBEsol": 0.49, "RPBE": 0.94}, "r²SCAN's_range": [0.35, 1.8], "r²SCAN's_standard_error": 0.23, "methods'_agreement_beyond_0.05_eV": {"on_each_member's_sign": {"agree": 5, "disagree": 0, "too_close_to_tell": 1}, "on_each_pair's_order": {"agree": 11, "disagree": 3, "too_close_to_tell": 1}}}, "barrier_eV": {"count": 6, "mean": {"r²SCAN": 1.08, "PBEsol": 1.13, "RPBE": 1.05}, "r²SCAN's_range": [0.51, 1.74], "r²SCAN's_standard_error": 0.21, "methods'_agreement_beyond_0.05_eV": {"on_each_member's_sign": {"agree": 6, "disagree": 0}, "on_each_pair's_order": {"agree": 13, "disagree": 1, "too_close_to_tell": 1}}}, "top_over_the_element_eV": {"count": 6, "mean": {"r²SCAN": 1.9, "PBEsol": 1.62, "RPBE": 1.99}, "r²SCAN's_range": [1.1, 2.32], "r²SCAN's_standard_error": 0.18, "methods'_agreement_beyond_0.05_eV": {"on_each_member's_sign": {"agree": 6, "disagree": 0}, "on_each_pair's_order": {"agree": 12, "disagree": 1, "too_close_to_tell": 2}}}}, "voids": [{"cell": 1, "solution_energy_eV": {"r²SCAN": 1.14, "PBEsol": 0.82, "RPBE": 1.24}, "barrier_eV": {"r²SCAN": 0.63, "PBEsol": 0.71, "RPBE": 0.67}, "top_over_the_element_eV": {"r²SCAN": 1.78, "PBEsol": 1.53, "RPBE": 1.91}, "end_over_start_eV": {"r²SCAN": 0.47, "PBEsol": 0.52, "RPBE": 0.5}, "log10_of_the_hop's_rate_per_s": {"100 °C": {"r²SCAN": 4.3, "PBEsol": 3.3, "RPBE": 3.8, "spread": 1.0}, "400 °C": {"r²SCAN": 8.4, "PBEsol": 7.8, "RPBE": 8.1, "spread": 0.6}}, "in_r²SCAN": {"start's_distance_from_the_void_Å": 1.5, "at_the_start": {"neighbours": {"B": {"count": 2, "shortest_Å": 2.11, "mean_Å": 2.13}, "N": {"count": 3, "shortest_Å": 2.02, "mean_Å": 2.14}, "Ti": {"count": 5, "shortest_Å": 2.54, "mean_Å": 2.65}}, "charge_e": 0.38, "volume_Å³": 11.5, "moment_μB": 0.0, "atoms_near": "N 1.36 1.43 -0.45; N -1.66 0.59 -1.07; B -0.86 -0.47 1.86; B -0.65 -1.92 0.70; N -0.55 -2.14 -0.72; Ti -0.37 1.92 -1.63; Ti -2.48 -0.73 0.07; Ti 0.92 1.87 1.63; Ti 2.72 0.12 0.03; N 2.10 -1.72 0.18; Ti 1.32 -1.40 1.98; N 2.24 0.34 2.07; B -2.34 1.10 1.95; B 1.73 2.75 -1.01; B -1.03 1.00 3.15; Ti 0.91 -3.43 0.10"}, "host_atoms_displaced_over_1_Å_at_the_start": {}, "rise_in_the_cell's_pressure_on_insertion_GPa": 0.56, "estimated_change_at_a_relaxed_volume_eV": {"solution_energy": -0.01, "barrier": 0.0}, "at_the_top": {"neighbours": {"N": {"count": 4, "shortest_Å": 2.0, "mean_Å": 2.21}, "Ti": {"count": 5, "shortest_Å": 2.45, "mean_Å": 2.62}}, "charge_e": 0.32, "volume_Å³": 12.6, "moment_μB": 0.0, "cell's_moment_μB": 0.4, "atoms_near": "N -0.23 1.29 1.50; N 2.09 -0.47 0.32; N -0.24 -1.79 -1.33; N 0.31 0.91 -2.25; Ti 1.12 -0.03 2.18; Ti -1.46 -0.20 -2.01; Ti 1.45 -0.73 -1.96; Ti -2.00 1.67 0.43; B 0.09 2.65 0.98; Ti 1.53 -2.41 0.71; N 0.46 -1.84 2.26; N -0.55 3.00 -0.27; B 0.73 -2.85 -1.59; N -2.59 1.41 -1.62; N -2.25 -2.19 1.31; Ti -1.93 -2.76 -0.51; Ti -0.93 2.57 -2.21; Ti 3.23 1.28 0.69; N -3.43 0.50 0.80"}, "moving_most_across_the_top": "the guest", "at_the_end": {"neighbours": {"B": {"count": 1, "shortest_Å": 2.46, "mean_Å": 2.46}, "N": {"count": 3, "shortest_Å": 1.99, "mean_Å": 2.02}, "Ti": {"count": 8, "shortest_Å": 2.5, "mean_Å": 2.87}}, "charge_e": 0.4, "volume_Å³": 12.1, "moment_μB": 0.0, "cell's_moment_μB": 0.5}, "jump_Å": 3.1, "neighbours_left_behind": 7, "other_atoms_that_moved_over_1_Å": [], "band": [[0.0, 0.0], [0.6, 0.26], [1.2, 0.32], [1.8, 0.31], [2.2, 0.54], [2.6, 0.65], [3.1, 0.5]], "other_bands'_tops_eV": ["0.65", "1.05 (unfinished)", "1.05 (unfinished)", "3.22 (unfinished)"], "moved_with_spin": false, "rise_in_the_cell's_pressure_from_start_to_top_GPa": -0.14}}, {"cell": 1, "solution_energy_eV": {"r²SCAN": 0.35, "PBEsol": 0.06, "RPBE": 0.43}, "barrier_eV": {"r²SCAN": 0.75, "PBEsol": 0.76, "RPBE": 0.73}, "top_over_the_element_eV": {"r²SCAN": 1.1, "PBEsol": 0.81, "RPBE": 1.17}, "end_over_start_eV": {"r²SCAN": 0.5, "PBEsol": 0.56, "RPBE": 0.53}, "log10_of_the_hop's_rate_per_s": {"100 °C": {"r²SCAN": 2.7, "PBEsol": 2.7, "RPBE": 3.0, "spread": 0.3}, "400 °C": {"r²SCAN": 7.5, "PBEsol": 7.5, "RPBE": 7.7, "spread": 0.2}}, "in_r²SCAN": {"start's_distance_from_the_void_Å": 0.5, "at_the_start": {"neighbours": {"B": {"count": 3, "shortest_Å": 2.06, "mean_Å": 2.22}, "N": {"count": 1, "shortest_Å": 1.95, "mean_Å": 1.95}, "Ti": {"count": 7, "shortest_Å": 2.66, "mean_Å": 2.88}}, "charge_e": 0.13, "volume_Å³": 13.5, "moment_μB": 0.0, "atoms_near": "N 0.42 0.03 1.90; B 0.33 -0.27 -2.01; B 1.37 1.01 -1.32; B 0.57 -1.93 -1.39; Ti -0.91 1.81 -1.73; N 1.61 -2.16 -0.38; Ti 2.09 1.23 1.27; Ti -0.72 1.70 2.02; N -2.33 -1.44 0.27; Ti 1.65 -1.59 1.54; Ti -1.63 -1.67 -1.53; Ti -1.20 -1.35 2.58; Ti 3.10 -0.66 -0.87; B -1.02 -0.16 -3.13; N 0.94 2.86 1.47; N -1.65 2.89 0.48; N 0.03 -2.76 2.05; Ti -0.20 -3.55 0.23; B 1.16 2.52 -2.24; N 3.31 -0.42 1.28; B 0.42 -1.75 -3.12; N -2.37 0.76 2.60"}, "host_atoms_displaced_over_1_Å_at_the_start": {}, "rise_in_the_cell's_pressure_on_insertion_GPa": 0.45, "estimated_change_at_a_relaxed_volume_eV": {"solution_energy": -0.01, "barrier": 0.0}, "at_the_top": {"neighbours": {"B": {"count": 2, "shortest_Å": 2.41, "mean_Å": 2.45}, "N": {"count": 1, "shortest_Å": 1.93, "mean_Å": 1.93}, "Ti": {"count": 4, "shortest_Å": 2.47, "mean_Å": 2.66}}, "charge_e": 0.01, "volume_Å³": 15.0, "moment_μB": 0.0, "atoms_near": "N -0.88 -1.70 0.27; B -1.29 2.04 -0.05; Ti 0.56 1.54 -1.85; B 1.66 -0.45 -1.78; Ti -0.22 -1.97 -1.65; Ti 0.68 1.55 1.99; N 1.90 -0.15 1.94; B -1.96 -1.50 1.23; N -0.97 0.56 2.63; N -2.54 1.44 0.52; Ti 0.32 -1.50 2.57; N -0.43 2.87 0.83; B 2.80 0.81 -1.31; B 2.03 -2.10 -1.42; B 0.53 -0.43 -3.18; N -1.43 2.53 -1.51; B -1.71 -0.67 2.93"}, "moving_most_across_the_top": "the guest", "at_the_end": {"neighbours": {"B": {"count": 2, "shortest_Å": 2.07, "mean_Å": 2.24}, "N": {"count": 2, "shortest_Å": 1.91, "mean_Å": 2.01}, "Ti": {"count": 4, "shortest_Å": 2.6, "mean_Å": 2.82}}, "charge_e": 0.06, "volume_Å³": 15.5, "moment_μB": 0.0}, "jump_Å": 2.42, "neighbours_left_behind": 8, "other_atoms_that_moved_over_1_Å": [], "band": [[0.0, 0.0], [0.2, 0.05], [0.7, 0.25], [1.0, 0.52], [1.4, 0.68], [2.0, 0.57], [2.4, 0.48]], "other_bands'_tops_eV": ["0.68", "1.74 (unfinished)", "2.70 (unfinished)"], "moved_with_spin": false, "rise_in_the_cell's_pressure_from_start_to_top_GPa": -0.22}}, {"cell": 2, "solution_energy_eV": {"r²SCAN": 0.58, "PBEsol": -0.01, "RPBE": 0.84}, "barrier_eV": {"r²SCAN": 1.74, "PBEsol": 1.73, "RPBE": 1.49}, "top_over_the_element_eV": {"r²SCAN": 2.32, "PBEsol": 1.73, "RPBE": 2.33}, "end_over_start_eV": {"r²SCAN": 1.68, "PBEsol": 1.71, "RPBE": 1.46}, "log10_of_the_hop's_rate_per_s": {"100 °C": {"r²SCAN": -10.6, "PBEsol": -10.5, "RPBE": -7.3, "spread": 3.3}, "400 °C": {"r²SCAN": 0.1, "PBEsol": 0.2, "RPBE": 2.0, "spread": 1.9}}, "in_r²SCAN": {"start's_distance_from_the_void_Å": 0.6, "at_the_start": {"neighbours": {"B": {"count": 2, "shortest_Å": 2.06, "mean_Å": 2.32}, "N": {"count": 1, "shortest_Å": 1.97, "mean_Å": 1.97}, "Ti": {"count": 6, "shortest_Å": 2.54, "mean_Å": 2.71}}, "charge_e": -0.43, "volume_Å³": 15.9, "moment_μB": 0.0, "atoms_near": "N -0.46 0.65 -1.81; B -0.45 -0.29 2.00; Ti 0.07 -2.29 1.11; B -0.43 -0.70 -2.43; Ti -2.29 -0.74 -0.98; Ti -0.15 2.49 -1.07; Ti 0.74 2.12 1.57; Ti -2.30 1.16 1.08; Ti 2.20 -1.44 -1.21; N -0.44 0.93 2.71; N 1.69 2.55 -0.15; N -1.58 -2.69 -0.11; N 0.80 -1.45 -2.72; N -1.27 2.89 0.71; N 2.28 1.09 2.14; N 1.41 -3.05 -0.11; N 2.83 0.31 -1.82; Ti 3.16 1.21 0.12; Ti -0.38 -2.99 -1.80"}, "host_atoms_displaced_over_1_Å_at_the_start": {"N": 2}, "rise_in_the_cell's_pressure_on_insertion_GPa": -0.4, "estimated_change_at_a_relaxed_volume_eV": {"solution_energy": 0.0, "barrier": -0.04}, "at_the_top": {"neighbours": {"B": {"count": 1, "shortest_Å": 2.52, "mean_Å": 2.52}, "N": {"count": 2, "shortest_Å": 1.84, "mean_Å": 1.86}, "Ti": {"count": 6, "shortest_Å": 2.43, "mean_Å": 2.75}}, "charge_e": 0.28, "volume_Å³": 13.7, "moment_μB": 0.0, "atoms_near": "N 1.19 -1.04 0.94; N -0.44 0.27 -1.79; Ti -1.18 -1.62 -1.38; B 0.55 1.28 -2.10; Ti 0.76 0.21 2.50; N -0.88 1.27 2.21; Ti -0.22 -2.38 1.35; Ti 0.17 2.66 0.78; N 1.16 2.28 -1.20; N 1.83 1.66 1.41; Ti 1.74 -2.23 -0.72; Ti 2.89 0.03 0.77; N -1.64 2.67 -0.07; Ti 0.88 -0.74 -3.18; N -1.70 -3.01 -0.02; N 0.09 -2.64 -2.39"}, "moving_most_across_the_top": "the guest", "at_the_end": {"neighbours": {"B": {"count": 1, "shortest_Å": 2.35, "mean_Å": 2.35}, "N": {"count": 2, "shortest_Å": 1.82, "mean_Å": 1.83}, "Ti": {"count": 7, "shortest_Å": 2.44, "mean_Å": 2.76}}, "charge_e": 0.16, "volume_Å³": 13.9, "moment_μB": 0.0}, "jump_Å": 3.57, "neighbours_left_behind": 8, "other_atoms_that_moved_over_1_Å": ["Ti 1.5"], "band": [[0.0, 0.0], [0.1, 0.56], [0.9, 1.13], [1.7, 1.08], [1.8, 1.54], [1.7, 1.27], [1.8, 0.67], [1.8, 0.57], [2.4, 0.89], [3.2, 1.72], [3.6, 1.67]], "other_bands'_tops_eV": ["3.24 (unfinished)", "3.24 (unfinished)", "3.30 (unfinished)", "3.47 (unfinished)", "3.92 (unfinished)"], "moved_with_spin": false, "rise_in_the_cell's_pressure_from_start_to_top_GPa": 1.78}}, {"cell": 2, "solution_energy_eV": {"r²SCAN": 0.61, "PBEsol": 0.29, "RPBE": 0.68}, "barrier_eV": {"r²SCAN": 1.36, "PBEsol": 1.34, "RPBE": 1.34}, "top_over_the_element_eV": {"r²SCAN": 1.97, "PBEsol": 1.62, "RPBE": 2.03}, "end_over_start_eV": {"r²SCAN": 1.28, "PBEsol": 1.23, "RPBE": 1.28}, "log10_of_the_hop's_rate_per_s": {"100 °C": {"r²SCAN": -5.5, "PBEsol": -5.1, "RPBE": -5.2, "spread": 0.4}, "400 °C": {"r²SCAN": 3.0, "PBEsol": 3.1, "RPBE": 3.1, "spread": 0.1}}, "in_r²SCAN": {"start's_distance_from_the_void_Å": 0.7, "at_the_start": {"neighbours": {"B": {"count": 2, "shortest_Å": 2.05, "mean_Å": 2.2}, "N": {"count": 3, "shortest_Å": 1.98, "mean_Å": 2.16}, "Ti": {"count": 5, "shortest_Å": 2.5, "mean_Å": 2.65}}, "charge_e": 0.27, "volume_Å³": 10.9, "moment_μB": 0.0, "atoms_near": "N 1.70 0.11 1.00; B -0.91 0.11 -1.84; N -1.38 0.69 1.36; B -0.69 -2.17 0.58; N -1.33 1.46 -1.44; Ti 1.58 -1.89 0.40; Ti -2.52 -0.17 -0.15; Ti 0.42 1.12 2.34; B 2.13 1.55 0.49; Ti -0.59 -2.06 -1.68; Ti 1.76 0.02 -2.25; B -1.53 -0.38 2.39; B -0.57 -1.82 2.22; N 2.37 1.50 -0.99; N 1.53 -2.00 -1.72; N 1.18 2.72 0.97; B -2.20 -2.51 -0.08; Ti -0.52 3.26 -0.90; B -0.36 -0.50 -3.40"}, "host_atoms_displaced_over_1_Å_at_the_start": {}, "rise_in_the_cell's_pressure_on_insertion_GPa": 0.96, "estimated_change_at_a_relaxed_volume_eV": {"solution_energy": -0.02, "barrier": 0.01}, "at_the_top": {"neighbours": {"B": {"count": 2, "shortest_Å": 2.07, "mean_Å": 2.1}, "N": {"count": 1, "shortest_Å": 1.93, "mean_Å": 1.93}, "Ti": {"count": 6, "shortest_Å": 2.51, "mean_Å": 2.78}}, "charge_e": 0.04, "volume_Å³": 12.7, "moment_μB": 0.0, "atoms_near": "N 0.17 0.10 -1.92; B -1.96 0.03 0.69; B 0.19 -1.87 0.97; Ti -0.19 0.55 2.44; N 0.91 -1.19 2.09; Ti -1.96 0.04 -1.67; N 0.35 2.12 1.47; Ti 2.10 -0.37 -1.61; Ti -0.12 -1.94 -1.88; B 2.87 0.17 0.60; Ti 0.33 2.12 -2.16; Ti 2.33 2.17 0.01; B -2.25 0.43 2.31; N -0.83 -2.88 1.33; B -3.46 -0.36 0.06; B -2.18 2.20 -1.74; Ti 2.56 -2.22 1.19; Ti -2.43 -2.65 0.06; N 2.96 0.86 1.85"}, "moving_most_across_the_top": "B, 3.9 Å from the guest", "at_the_end": {"neighbours": {"B": {"count": 2, "shortest_Å": 2.07, "mean_Å": 2.08}, "N": {"count": 1, "shortest_Å": 1.93, "mean_Å": 1.93}, "Ti": {"count": 6, "shortest_Å": 2.49, "mean_Å": 2.77}}, "charge_e": -0.03, "volume_Å³": 12.9, "moment_μB": 0.0}, "jump_Å": 2.56, "neighbours_left_behind": 6, "other_atoms_that_moved_over_1_Å": ["Ti 1.9"], "band": [[0.0, 0.0], [0.1, 1.12], [0.4, 1.12], [0.6, 1.14], [0.9, 0.87], [2.0, 0.9], [2.5, 1.27], [2.6, 1.17]], "other_bands'_tops_eV": ["1.31", "1.31", "2.12", "1.79 (unfinished)"], "moved_with_spin": false, "rise_in_the_cell's_pressure_from_start_to_top_GPa": -0.13}}, {"cell": 3, "solution_energy_eV": {"r²SCAN": 0.45, "PBEsol": 0.25, "RPBE": 0.56}, "barrier_eV": {"r²SCAN": 1.49, "PBEsol": 1.74, "RPBE": 1.62}, "top_over_the_element_eV": {"r²SCAN": 1.94, "PBEsol": 1.99, "RPBE": 2.17}, "end_over_start_eV": {"r²SCAN": 1.2, "PBEsol": 1.38, "RPBE": 1.29}, "log10_of_the_hop's_rate_per_s": {"100 °C": {"r²SCAN": -7.2, "PBEsol": -10.6, "RPBE": -8.9, "spread": 3.4}, "400 °C": {"r²SCAN": 2.0, "PBEsol": 0.1, "RPBE": 1.0, "spread": 1.9}}, "in_r²SCAN": {"start's_distance_from_the_void_Å": 0.2, "at_the_start": {"neighbours": {"B": {"count": 3, "shortest_Å": 2.07, "mean_Å": 2.15}, "N": {"count": 2, "shortest_Å": 1.99, "mean_Å": 2.01}, "Ti": {"count": 7, "shortest_Å": 2.62, "mean_Å": 2.88}}, "charge_e": 0.34, "volume_Å³": 10.6, "moment_μB": 0.0, "cell's_moment_μB": 0.6, "atoms_near": "N 0.13 1.85 -0.72; N 1.76 -0.86 -0.51; B 0.25 0.23 2.04; B -0.82 -1.05 1.70; B -0.35 1.08 -1.92; Ti 1.47 -1.73 1.31; B -2.36 -0.82 0.82; Ti 0.34 -1.20 -2.36; N -2.66 0.57 0.26; Ti 1.86 2.13 0.31; Ti -2.35 -0.11 -1.68; Ti -0.92 -2.77 0.09; Ti -1.68 2.42 -0.16; N 1.52 0.22 2.58; B 1.77 -2.26 -0.98; N -1.48 -1.97 -1.77; N -0.71 2.51 1.78; N 2.38 1.61 -1.55; Ti -1.99 1.06 2.37; B -0.39 -2.64 2.41"}, "host_atoms_displaced_over_1_Å_at_the_start": {"N": 2}, "rise_in_the_cell's_pressure_on_insertion_GPa": 0.86, "estimated_change_at_a_relaxed_volume_eV": {"solution_energy": -0.02, "barrier": -0.04}, "at_the_top": {"neighbours": {"B": {"count": 1, "shortest_Å": 1.94, "mean_Å": 1.94}, "N": {"count": 1, "shortest_Å": 1.84, "mean_Å": 1.84}, "Ti": {"count": 4, "shortest_Å": 2.43, "mean_Å": 2.59}}, "charge_e": -0.05, "volume_Å³": 13.7, "moment_μB": 0.0, "cell's_moment_μB": 0.4, "atoms_near": "N 1.81 0.23 0.23; B -1.02 -1.26 -1.06; Ti -2.15 1.04 -0.46; Ti 1.41 -1.73 -1.38; Ti 1.50 -0.67 2.08; Ti 0.02 2.33 1.27; N -0.73 2.37 -0.99; B -2.14 -0.30 1.63; B -0.46 -2.76 -0.34; B 2.33 1.59 -0.18; N 1.02 1.09 2.75; B -1.38 -1.60 2.43; B -2.06 1.35 2.08; B 0.96 -3.03 0.63; B -2.43 -0.96 -1.95; N -1.97 2.53 1.28; Ti 1.51 2.07 -2.43; B 2.49 -2.41 0.67; Ti -2.76 -2.21 0.30; N -0.11 -1.56 3.21"}, "moving_most_across_the_top": "the guest", "at_the_end": {"neighbours": {"B": {"count": 5, "shortest_Å": 1.96, "mean_Å": 2.1}, "Ti": {"count": 6, "shortest_Å": 2.5, "mean_Å": 2.8}}, "charge_e": -0.25, "volume_Å³": 12.1, "moment_μB": 0.0, "cell's_moment_μB": 0.3}, "jump_Å": 3.57, "neighbours_left_behind": 9, "other_atoms_that_moved_over_1_Å": ["B 2.7", "Ti 1.4"], "band": [[0.0, 0.0], [0.2, 0.82], [0.2, 0.54], [0.6, 0.19], [2.0, 0.95], [2.7, 1.53], [3.6, 1.21]], "other_bands'_tops_eV": ["1.86", "2.89 (unfinished)", "2.89 (unfinished)", "2.40 (unfinished)"], "moved_with_spin": false, "rise_in_the_cell's_pressure_from_start_to_top_GPa": 0.77}}, {"cell": 3, "doubts": ["Some of these results are doubtful; see the notes after them."], "solution_energy_eV": {"r²SCAN": 1.8, "PBEsol": 1.54, "RPBE": 1.89}, "barrier_eV": {"r²SCAN": 0.51, "PBEsol": 0.5, "RPBE": 0.43}, "top_over_the_element_eV": {"r²SCAN": 2.31, "PBEsol": 2.04, "RPBE": 2.32}, "end_over_start_eV": {"r²SCAN": 0.11, "PBEsol": 0.11, "RPBE": 0.14}, "log10_of_the_hop's_rate_per_s": {"100 °C": {"r²SCAN": 6.0, "PBEsol": 6.1, "RPBE": 7.1, "spread": 1.1}, "400 °C": {"r²SCAN": 9.3, "PBEsol": 9.4, "RPBE": 9.9, "spread": 0.6}}, "host_settled_by_eV": {"r²SCAN": 0.31}, "in_r²SCAN": {"start's_distance_from_the_void_Å": 1.4, "at_the_start": {"neighbours": {"B": {"count": 2, "shortest_Å": 2.09, "mean_Å": 2.16}, "N": {"count": 3, "shortest_Å": 1.84, "mean_Å": 1.98}, "Ti": {"count": 4, "shortest_Å": 2.58, "mean_Å": 2.68}}, "charge_e": 0.52, "volume_Å³": 11.0, "moment_μB": 0.0, "atoms_near": "N 1.70 0.16 -0.70; N -1.81 -0.46 0.24; B -1.22 -1.63 -0.47; N 0.64 1.42 1.56; B -0.53 2.01 0.80; N -0.49 2.42 -0.57; Ti -0.83 0.17 2.44; Ti 2.38 0.15 1.17; Ti 1.05 1.75 -1.76; B 1.92 -0.81 -1.74; Ti -2.17 -0.03 -1.72; N -0.68 -2.79 0.15; B -1.04 -1.78 -2.30; N -0.77 0.87 -2.90; N -1.71 2.10 1.70; N 1.78 -2.23 -1.57; N -0.69 -1.93 2.66; B -0.45 -2.95 1.60; Ti -3.22 1.05 0.83; N 2.03 -1.34 2.52; B -0.69 -0.51 -3.42"}, "host_atoms_displaced_over_1_Å_at_the_start": {"N": 1, "Ti": 1}, "rise_in_the_cell's_pressure_on_insertion_GPa": 1.3, "estimated_change_at_a_relaxed_volume_eV": {"solution_energy": -0.03, "barrier": -0.01}, "at_the_top": {"neighbours": {"B": {"count": 2, "shortest_Å": 2.11, "mean_Å": 2.14}, "N": {"count": 3, "shortest_Å": 1.86, "mean_Å": 1.96}, "Ti": {"count": 4, "shortest_Å": 2.6, "mean_Å": 2.71}}, "charge_e": 0.53, "volume_Å³": 11.1, "moment_μB": 0.0, "atoms_near": "N 1.66 0.18 -0.81; N -1.83 -0.47 0.10; B -1.21 -1.61 -0.64; N 0.68 1.49 1.38; B -0.52 2.01 0.65; Ti 2.37 0.23 1.06; N -0.50 2.46 -0.71; Ti -1.44 -0.04 2.18; Ti 1.02 1.75 -1.88; B 1.92 -0.76 -1.86; N -0.68 -2.77 -0.01; Ti -2.19 0.00 -1.85; N -1.73 2.15 1.54; B -1.01 -1.74 -2.44; N -0.68 -1.91 2.49; N -0.80 0.90 -3.03; N 1.79 -2.19 -1.70; B -0.45 -2.94 1.44; N 2.04 -1.30 2.37; Ti -3.27 1.24 0.62"}, "moving_most_across_the_top": "Ti, 2.6 Å from the guest", "at_the_end": {"neighbours": {"N": {"count": 4, "shortest_Å": 1.94, "mean_Å": 2.0}, "Ti": {"count": 6, "shortest_Å": 2.48, "mean_Å": 2.83}}, "charge_e": 0.65, "volume_Å³": 10.5, "moment_μB": 0.0}, "jump_Å": 2.39, "neighbours_left_behind": 6, "other_atoms_that_moved_over_1_Å": ["Ti 1.4"], "band": [[0.0, 0.0], [0.1, 0.18], [0.1, 0.47], [0.3, 0.27], [0.5, 0.17], [1.1, 0.27], [1.8, 0.38], [2.4, 0.09]], "other_bands'_tops_eV": ["0.47", "0.47", "0.48", "1.09", "1.10 (unfinished)"], "moved_with_spin": false, "rise_in_the_cell's_pressure_from_start_to_top_GPa": 0.16}, "notes_on_the_results": {"doubts": ["The host settled by 0.3 eV around this guest, so its cell is no longer quite the one that other guests met."]}}], "run_times": ["a search for paths on the learned potential PET-MAD-S 1.6 (121 atoms): 5,761 s on 16 vCPUs (AMD EPYC).", "r²SCAN relaxations and elastic bands in our DFT code, for a guest in a void, 14 runs (121 atoms): 32 to 81 s each on one H200.", "searches for saddles and their ends with a learned potential, and not DFT, 8 runs (121 atoms): 57 to 125 s each on one shared H100.", "searches for lower electronic states, and single points in r²SCAN, PBEsol and RPBE, in our DFT code, 8 runs (120 to 121 atoms): 26 to 124 s each on one H200.", "r²SCAN relaxations and elastic bands in our DFT code, for a guest in a void, 3 runs (121 atoms): 36 to 45 s each on one H100.", "a search for paths on the learned potential PET-MAD-S 1.6, 2 runs (121 atoms): 1,238 to 2,368 s each on 4 vCPUs (AMD EPYC, Intel Xeon).", "searches for lower electronic states, and single points in r²SCAN, PBEsol and RPBE, in our DFT code, 2 runs (120 to 121 atoms): 36 to 89 s each on one H100.", "r²SCAN relaxation of an element's crystal in our DFT code (1 atoms): 9 s on 8 vCPUs (AMD EPYC).", "PBEsol relaxation of an element's crystal in our DFT code (1 atoms): 7 s on 8 vCPUs (AMD EPYC).", "RPBE relaxation of an element's crystal in our DFT code (1 atoms): 8 s on 8 vCPUs (AMD EPYC)."]}